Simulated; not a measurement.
{"formula": "ZnTa2O6", "space_group": "P321", "property": "refractive index and optical absorption", "method": {"name": "r²SCAN by independent particles, moved to HSE06's gap, without excitons, local fields, phonons or spin–orbit coupling", "program": "dft", "known_error": "In our tests on 54 crystals with direct gaps over 1.2 eV, it missed the refractive index measured below the gap by 3% on average, while Abbe numbers were about a quarter too high, and absorption near the edge was often only half the measured."}, "notes": ["The onsets share the error of HSE06's gap. In our tests on 35 oxides of early transition metals to which it gave over 4 eV, HSE06's gap was always wider than the measured one, mostly an edge of absorption, by 1.0 eV on average.", "Coordinates of k are in the reciprocal axes of the conventional cell.", "The remaining notes are on the crystal's structure and ground state.", "In a wide-gap oxide of Ti, V, Nb, Ta, Mo or W, the gap in r²SCAN is typically 0 to 15% below the measured edge of absorption, by our tests."], "structure": {"cell": {"a": 8.702, "c": 4.572}, "sites": [["Zn", "1a", 0, 0, 0], ["Zn", "2d", "1/3", "2/3", 0.4902], ["Ta", "3e", 0.6371, 0, 0], ["Ta", "3f", 0.3027, 0, 0.5], ["O", "6g", 0.0995, 0.541, 0.7392], ["O", "6g", 0.111, 0.8786, 0.7624], ["O", "6g", 0.2105, 0.7805, 0.2557]], "relaxed_in": "r²SCAN", "starting_structure": "a calculated one from the Alexandria database"}, "values": {"refractive_index_at_long_wavelengths": 2.18, "electronic_permittivity": 4.74, "refractive_index_at_589_nm": 2.23, "refractive_index_at_589_nm_by_polarisation": {"across c": 2.2, "along c": 2.3}, "birefringence_at_long_wavelengths": 0.082, "birefringence_at_589_nm": 0.097, "abbe_number": 29, "onset_of_direct_absorption_at_1_per_μm_eV": 4.98, "onset_above_band_gap_eV": 0.17, "onset_of_direct_absorption_at_10_per_μm_eV": 5.28, "direct_absorption_at_589_nm_per_μm": 0, "efficiency_of_an_ideal_solar_cell_0.5_μm_thick_by_direct_absorption_percent": 0.0}, "ground_state": {"method": "r²SCAN", "program": "dft", "energy_above_hull_meV_per_atom": 17, "magnetic_order": "none"}, "notes_on_the_results": {"notes": ["Every transition is moved up by 1.14 eV, which makes the least direct gap 4.94 eV, as in HSE06. The band gap in HSE06 is 4.80 eV, and without phonons nothing is absorbed between the two.", "The transition across r²SCAN's least direct gap, at a point near k = (0.39, 0.22, 0), is weak: its Kane energy 2|p|²/m is 0.06 eV, as a mean over polarisations (0.02 across c and 0.14 along c). That is summed over the 3 transitions within about 0.03 eV of the lowest. The first transition at that point whose mean Kane energy is 1 eV or more lies 0.48 eV higher.", "Some polarisation reaches 1 per μm at 4.94 eV, and at 5.10 eV all of them do, a spread of 0.16 eV. By axis, it is first reached at 5.10 eV across c and 4.94 eV along c. In between, the strongest absorption falls back to 1.2 per μm, at 5.10 eV.", "Up to 12 eV, the mean ε₂, smoothed, has peaks of 8.6 at 6.9 eV and 4.6 at 10.7 eV.", "The remaining notes are on the crystal's structure and ground state.", "The crystal lies 17 meV per atom above another structure of this formula, a measured one (COD 2002311) in space group Pbcn."]}, "run_times": {"this_property": ["HSE06 single point with band energies (27 atoms, 36 k-points, bands at 4 k-points): 63 s on 16 vCPUs (AMD EPYC).", "r²SCAN single point with independent-particle optics, 2 runs (27 atoms, 72 k-points): 40 s (1 k-point for the optics, 73 empty bands) and 17 min (100 empty bands) on 4 vCPUs (AMD EPYC).", "Together these used 86 vCPU-minutes."]}}